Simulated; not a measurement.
{"step": "CH3CC* → CH2CC* + H*", "face": "θ-CuAl₂(001)", "about": "Part of a network of reactions for the thermal atomic layer deposition of CuAl2 on itself. The slab was cut from the crystal at rev-vdW-DF2's lattice (a = 6.044, c = 4.870 Å), and is 7.1 Å thick, with its lowest 55% of atoms held and Al outermost. In rev-vdW-DF2 it had the lowest surface energy of 29 endings of 9 low-index faces that aren't polar, each in its smallest cell, at chemical potentials midway between those of the film's equilibria with its two neighbouring solids. In rev-vdW-DF2's tests of this slab with Cl, CO and an adatom, a finer k-mesh than the energies' moved an energy of adsorption by up to 0.07 eV (5.8%), a wider cell (where the site was the same) by 0.02 eV (1.8%), and more held layers by 0.10 eV (8.0%), where the percentages are of those energies' mean size. The film is taken to be this form of the crystal, though it may grow in another, or be amorphous.", "method": "Plane-wave PAW DFT in our DFT code. rev-vdW-DF2 made the structures and vibrations, from starts that learned potentials proposed, and r²SCAN+rVV10, optB88-vdW and RPBE are single points on those structures. optB88-vdW is close kin to rev-vdW-DF2, so their agreement shows little, and RPBE has no dispersion, so it binds large fragments too weakly. A star marks what is adsorbed. Each fragment is alone in its cell on a clean face, where a film that grows is crowded and rough. Energies are electronic, with no zero-point energy unless they say so. The slab is Al64Cu24, with its lowest 48 atoms held, in a cell of 1.46 nm² by 25 Å, with a dipole correction. Its k-mesh is 3×3 for structures and 3×3 for energies, which are extrapolated from a Gaussian smearing of 0.2 eV. Each energy had a search for lower electronic states. rev-vdW-DF2's also tested for a magnet, and the other methods have spin only where it found one. Wavenumbers are with the slab held still, so by the reduced mass the stretch of a bond to one of its atoms is too low, by up to about half where that atom is much the lighter. Reactants and products are each at their lowest found, and apart, from runs that aren't among those timed here. Atoms count as bonded within 1.22 times the sum of their covalent radii plus 0.1 Å, and hollows of different stacking aren't told apart.", "search": "The learned potential PET-MAD began 18 scans and 40 guesses with the bonds half made, and refined the lowest, which it also tried at 24 other places. Another learned potential climbed from 32 copies of the lowest tops. DFT tried 3 of the lowest paths, and a lower one may exist. Moves between sites and conformers are taken to be faster than the step. One calculator jumped between all these structures, which is the likely cause of any warning on its trajectory's energy.", "known_errors": ["Against 15 barriers of small molecules on Ru, Rh, Ir and NiAl, derived from measurements (three are those of functionals that match molecular beams, one of them RPBE), the mean absolute error was 0.41 eV (46% of the mean size) in rev-vdW-DF2, 0.50 (55%) in r²SCAN+rVV10, 0.35 (39%) in optB88-vdW and 0.16 (18%) in RPBE. On average rev-vdW-DF2 put the 7 from the gas 0.56 eV (77%) too low, the 5 splittings on the surface 0.29 eV (31%) too low and the 3 recombinations 0.28 eV (22%) too high. In rev-vdW-DF2, 29 differences between them of over 0.2 eV (0.87 on average) were 58% off, and 86% had the right sign. So rev-vdW-DF2 missed our pass mark (0.2 eV and 25%, with differences under 50% off and 85% right in sign). RPBE met it. Trends between faces are barely tested. No measured case had a halogen, a precursor or a large ligand, or was on Mo or a silicide.", "A random 162 steps were searched again on PET-MAD alone, about three times as hard and from another seed. In rev-vdW-DF2 its top was over 0.1 eV lower (about 14% of a typical barrier) in 24, and that much higher in 11. Only 10 of the lower ones were converged saddles that lead to the products, and those were at most 0.5 eV lower.", "As a test of the program alone, VASP made r²SCAN+rVV10 single points on the same structures for 1099 steps of smaller fragments without spin. Its barriers differed from our DFT code's by a mean 0.004 eV (0.6% of their mean size), and by at most 0.03."], "outcome": "The top is a saddle that was converged on DFT's forces, with a negative curvature along its mode. DFT relaxations from its two sides gave the structures before and after it. Those could stop at 0.05 eV/Å, so either may be a shelf and no true minimum.", "top_above_the_reactants_eV": {"rev-vdW-DF2": 1.16, "r²SCAN+rVV10": 1.21, "optB88-vdW": 1.18, "RPBE": 1.13, "range": "0.08 eV, 7% of their mean size (0.05 eV without RPBE)"}, "reaction_energy_eV": {"rev-vdW-DF2": 0.04, "r²SCAN+rVV10": 0.1, "optB88-vdW": -0.08, "RPBE": 0.15, "range": "0.23 eV, of values near zero (0.18 eV without RPBE)", "signs": "differ"}, "rates": {"about": "By transition-state theory, at kT/h over the highest in free energy of the top and the two sides, with no tunnelling, diffusion or count of equivalent paths. Where two fragments meet, a constant is per site, and is to be multiplied by both coverages. The adsorbate's atoms vibrate harmonically on a rigid slab, with imaginary modes and those under 50 cm⁻¹ raised to that, which understates the entropy of what is loosely bound.", "°C": [200, 300, 400], "forward": {"rev-vdW-DF2_zero_point_change_to_the_top_eV": -0.19, "rev-vdW-DF2_prefactor_over_the_top_at_300_°C_per_s": "1.4e+13", "log10_rate_constant_per_s": {"rev-vdW-DF2": [2.7, 4.6, 5.9], "r²SCAN+rVV10": [2.2, 4.2, 5.6], "optB88-vdW": [2.5, 4.5, 5.8], "RPBE": [3.1, 4.9, 6.2], "range": [0.9, 0.7, 0.6], "range_without_RPBE": [0.5, 0.4, 0.3]}}, "backward": {"rev-vdW-DF2_zero_point_change_to_the_top_eV": -0.06, "rev-vdW-DF2_prefactor_over_the_top_at_300_°C_per_s": "5.1e+13", "log10_rate_constant_per_s": {"rev-vdW-DF2": [2.3, 4.4, 5.8], "r²SCAN+rVV10": [2.5, 4.5, 6.0], "optB88-vdW": [0.9, 3.2, 4.8], "RPBE": [3.9, 5.6, 6.9], "range": [3.0, 2.4, 2.1], "range_without_RPBE": [1.6, 1.3, 1.2]}}}, "in_rev-vdW-DF2": {"apart": {"CH3CC*": "C to 3 Al; C to 2 Al", "CH2CC*": "C to 2 Al; C to 1 Al (×2)", "H*": "H to 1 Al"}, "along_the_path": {"before": {"eV_against_the_top_on_the_structures_mesh": -0.88, "parting_C3–H6_Å": 1.1, "bonded": "C to 2 Al; C to 1 Al"}, "top": {"eV_against_the_top_on_the_structures_mesh": 0.0, "parting_C3–H6_Å": 1.6, "bonded": "C to 3 Al; H to 1 Al"}, "after": {"eV_against_the_top_on_the_structures_mesh": -0.56, "parting_C3–H6_Å": 3.16, "bonded": "C to 3 Al; H to 1 Al"}}, "at_the_top": {"bonds_to_the_slab_Å": {"C1–Al(s)": [2.04, 2.16, 2.16], "H6–Al(s)": [1.78]}, "own_bonds_Å": {"C1–C2": 1.3, "C2–C3": 1.36, "C3–H4": 1.1, "C3–H5": 1.09}, "bader_charge_e": -1.96, "bader_charges_e": {"C1": -1.39, "C2": -0.26, "C3": 0.0, "H4": 0.07, "H5": 0.07, "H6": -0.45}, "work_function_eV": {"clean": 4.06, "with_it": 3.95}, "largest_move_of_a_slab_atom_Å": 0.45, "wavenumbers_cm-1": "827i 48 205 226 279 367 369 436 518 781 847 979 1032 1144 1386 1771 3007 3071", "structure_Å": "C1 0.00 0.00 1.37; C2 0.47 0.47 2.49; C3 1.29 1.30 3.18; H4 2.17 0.87 3.69; H5 0.86 2.18 3.68; H6 2.03 2.04 1.97; Al(s) 1.60 -0.38 -0.03; Al(s) -1.23 -1.23 0.30; Al(s) -0.37 1.60 -0.03; Al(s) 2.54 2.55 0.34"}}, "doubts": ["Some of these results are doubtful; see the notes after them."], "notes_on_the_results": {"doubts": ["CH3CC* moves distant atoms of the slab by up to 0.53 Å, so its energy may include a change of the face itself.", "CH2CC* moves an atom of the slab by 0.77 Å, so it doesn't simply lie on the face as that was cut."]}, "run_times": ["a search for a fragment's poses with the learned potential PET-MAD (94 atoms): 723 s on 16 vCPUs (AMD EPYC).", "a search for a step's saddles with the learned potential PET-MAD (94 atoms): 909 s on 16 vCPUs (AMD EPYC).", "rev-vdW-DF2 search for a saddle and its ends in our DFT code, with the learned potential PET-MAD choosing the steps, 2 runs (94 atoms): 1,327 to 1,366 s each on 16 vCPUs (AMD EPYC).", "rev-vdW-DF2 relaxation of a slab in our DFT code (88 atoms): 45 s on 16 vCPUs (AMD EPYC).", "rev-vdW-DF2 single point on a slab in our DFT code, with a search for lower electronic states, 3 runs (88 to 94 atoms): 29 to 410 s each on 16 vCPUs (AMD EPYC).", "r²SCAN+rVV10 single point on a slab in our DFT code, with a search for lower electronic states, 2 runs (88 to 94 atoms): 112 to 276 s each on 16 vCPUs (AMD EPYC).", "optB88-vdW single point on a slab in our DFT code, with a search for lower electronic states, 2 runs (88 to 94 atoms): 32 to 96 s each on 16 vCPUs (AMD EPYC).", "RPBE single point on a slab in our DFT code, with a search for lower electronic states, 2 runs (88 to 94 atoms): 34 to 43 s each on 16 vCPUs (AMD EPYC).", "searches for saddles and their ends with a learned potential, and not DFT (94 atoms): 20 s on one shared H100.", "rev-vdW-DF2 force constants of an adsorbate by finite differences in our DFT code (94 atoms): 842 s on 16 vCPUs (AMD EPYC)."]}